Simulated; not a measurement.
{"formula": "SrSn2Se4", "space_group": "Fdd2", "property": "relaxed structure and ground state", "method": {"name": "BLYP", "program": "dft", "in_general": "The crystal is relaxed with density functional theory in a plane-wave PAW code, using BLYP, a GGA functional, with spin. DFT starts from a learned potential's guess (PET-MAD or PET-OMat) where that lies near the starting structure, and from the starting structure too where the guess goes far. A few collinear magnetic orders are tried wherever a moment survives, and the relaxation keeps the starting symmetry unless such an order lowers it. All this is at 0 K, for perfectly ordered crystals, without zero-point energy, spin–orbit coupling, a Hubbard U or long-range dispersion forces."}, "values": {"volume_Å3_per_atom": 34.75, "density_g_per_cm3": 4.38, "formation_energy_eV_per_atom": -0.845, "band_gap_eV": 1.04, "least_direct_gap_eV": 1.04, "magnetic_order": "none"}, "structure": {"cell": {"a": 22.999, "b": 22.319, "c": 15.162}, "sites": [["Sr", "8a", 0, 0, 0], ["Sr", "8a", 0, 0, 0.4996], ["Sr", "16b", 0.0167, 0.2384, 1.0094], ["Sn", "16b", 0.0739, 0.119, 0.226], ["Sn", "16b", 0.0723, 0.3683, 0.2936], ["Sn", "16b", 0.1103, 0.3829, 0.7606], ["Sn", "16b", 0.1161, 0.1246, 0.7548], ["Se", "16b", 0.0149, 0.383, 0.6174], ["Se", "16b", 0.036, 0.1208, 0.8798], ["Se", "16b", 0.0353, 0.125, 0.3883], ["Se", "16b", 0.0332, 0.3706, 0.0831], ["Se", "16b", 0.1164, 0.22, 0.6583], ["Se", "16b", 0.1155, 0.0352, 0.6446], ["Se", "16b", 0.1284, 0.2118, 0.1543], ["Se", "16b", 0.138, 0.0291, 0.1701]], "relaxed_in": "BLYP", "starting_structure": "a measured one from the Crystallography Open Database", "before_relaxation": {"space_group": "Fdd2", "cell": {"a": 21.892, "b": 21.893, "c": 13.547}, "sites": [["Sr", "8a", 0, 0, 0], ["Sr", "8a", 0, 0, 0.4948], ["Sr", "16b", 0.0018, 0.2473, 0.9958], ["Sn", "16b", 0.0683, 0.1254, 0.2067], ["Sn", "16b", 0.0741, 0.3748, 0.2785], ["Sn", "16b", 0.1127, 0.3761, 0.7489], ["Sn", "16b", 0.114, 0.1246, 0.7488], ["Se", "16b", 0.0317, 0.3755, 0.6107], ["Se", "16b", 0.0337, 0.1231, 0.8794], ["Se", "16b", 0.0359, 0.127, 0.3844], ["Se", "16b", 0.0369, 0.3743, 0.0979], ["Se", "16b", 0.1205, 0.2153, 0.6332], ["Se", "16b", 0.121, 0.0355, 0.6299], ["Se", "16b", 0.1222, 0.2156, 0.1301], ["Se", "16b", 0.1227, 0.034, 0.1329]]}}, "measured": ["The calculation began from the structure of COD 4000406 (Assoud et al., Chemistry of Materials, 2004, doi:10.1021/cm0499242)."], "notes_on_the_results": {"notes": ["Relaxed SrSn₂Se₄: space group Fdd2, 56 atoms in the primitive cell, 34.75 Å³ per atom, 4.38 g/cm³", "Neighbours: Sr1 has 6 Se (2 at 3.18, 2 at 3.26 and 2 at 3.36 Å). Sr2 has 8 Se at 3.25 to 3.54 Å. Sr3 has 8 Se at 3.18 to 3.92 Å. Sn1 and Sn4 have 4 Se at 2.58 to 2.65 Å [SnSe₄, with angles of 97 to 122°]. Sn2 has 4 Se (1 at 2.82, 2 at 2.91 and 1 at 3.32 Å) [SnSe₄, with angles of 89 to 137°]. Sn3 has 5 Se (4 at 3.01 to 3.09 and 1 at 3.60 Å) [2 more Se at 3.87 to 3.96 Å]. Se1, Se4 and Se6 have 2 Sn (1 at 2.60 to 2.62 and 1 at 3.03 to 3.32 Å) and 2 Sr at 3.18 to 3.54 Å. Se2 and Se7 have 2 Sn at 2.64 to 2.91 Å (82 to 106° apart) and 2 Sr at 3.26 to 3.43 Å. Se3 has 2 Sn at 2.62 and 3.04 Å (108° apart) and 2 Sr at 3.36 and 3.75 Å. Se5 has 2 Sn at 2.58 and 3.01 Å (84° apart) and 2 Sr at 3.44 and 3.92 Å. Se8 has 3 Sn (1 at 2.63, 1 at 2.91 and 1 at 3.60 Å, the nearest two 82° apart) and 1 Sr at 3.28 Å. The shortest Sn–Sn distance is 3.65 Å.", "DFT ends in this structure from the starting structure. From a learned potential's guess it ends instead in another form, with space group Fdd2 and 36.11 Å³ per atom, which is 12 meV per atom lower.", "Written out, that form is {\"group\": \"Fdd2\", \"cell\": {\"a\": 22.87, \"b\": 21.88, \"c\": 16.167}, \"sites\": [[\"Sr\", \"8a\", 0, 0, 0], [\"Sr\", \"8a\", 0, 0, 0.4935], [\"Sr\", \"16b\", 0.0154, 0.2371, 1.0246], [\"Sn\", \"16b\", 0.068, 0.1132, 0.216], [\"Sn\", \"16b\", 0.0672, 0.3648, 0.3094], [\"Sn\", \"16b\", 0.093, 0.38, 0.8073], [\"Sn\", \"16b\", 0.1218, 0.1261, 0.7772], [\"Se\", \"16b\", 0.0193, 0.3868, 0.6155], [\"Se\", \"16b\", 0.0403, 0.1221, 0.8928], [\"Se\", \"16b\", 0.0245, 0.1201, 0.3648], [\"Se\", \"16b\", 0.0253, 0.3746, 0.092], [\"Se\", \"16b\", 0.119, 0.2205, 0.679], [\"Se\", \"16b\", 0.1208, 0.0361, 0.6721], [\"Se\", \"16b\", 0.1276, 0.2082, 0.159], [\"Se\", \"16b\", 0.1407, 0.0258, 0.1761]]}", "Neighbours in that form: Sr1 has 6 Se (2 at 3.13, 2 at 3.29 and 2 at 3.31 Å) [distorted SrSe₆ trigonal prism]. Sr2 and Sr3 have 6 Se at 3.18 to 3.42 Å [2 more Se at 4.07 to 4.16 Å]. Sn1 and Sn4 have 4 Se at 2.57 to 2.65 Å [SnSe₄ tetrahedron, angles 99 to 121°]. Sn2 and Sn3 have 3 Se at 2.82 to 2.92 Å [SnSe₃ trigonal pyramid]. Se1 and Se4 have 1 Sn at 2.57 Å and 2 Sr at 3.13 to 3.22 Å. Se2 and Se7 have 2 Sn at 2.64 to 2.89 Å (82 to 106° apart) and 2 Sr at 3.29 to 3.42 Å. Se3, Se6 and Se8 have 2 Sn at 2.60 to 2.89 Å (83 to 93° apart) and 1 Sr at 3.27 to 3.40 Å. Se5 has 2 Sn at 2.61 and 2.92 Å (82° apart) and 1 Sr at 3.24 Å. The shortest Sn–Sn distance is 3.65 Å and Sr–Sn 3.99 Å.", "What follows is of the first structure, and not of that form.", "Formation energy: −0.845 eV per atom, from fcc Sr (space group Fm-3m), grey Sn (space group Fd-3m) and trigonal Se (space group P3_121).", "Magnetism: no moments survive from a start with parallel spins.", "Band gap (BLYP): 1.04 eV, direct, at a point near k = (0.05, 0.06, 0.48). Here k is in the reciprocal axes of the conventional cell."]}, "run_times": {"this_calculation": ["The learned potential PET-MAD, first guess at the structure, which DFT may not use (56 atoms): 29 s on 4 vCPUs (AMD EPYC).", "BLYP single point, 3 runs (56 atoms): from 30 s (2×2×2 k-mesh, spin-polarised) to 44 s (3×3×3 k-mesh) on 16 vCPUs (AMD EPYC), summing to 1.8 min.", "BLYP relaxation, 6 runs (56 atoms): from 15 s (4 k-points, 2 steps) to 2.8 min (2×2×2 k-mesh, 11 steps) on 16 vCPUs, summing to 7.3 min.", "BLYP single point with band energies, 3 runs (56 atoms, 4 k-points): from 1.9 min (bands at 22 k-points) to 4.9 min (bands at 17 k-points) on 16 vCPUs (Intel Xeon), summing to 9.3 min.", "Together these used 4.9 vCPU-hours."]}}